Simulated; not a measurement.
{"formula": "MnFeCoGe", "space_group": "F-43m", "property": "relaxed structure and formation energy", "method": {"name": "r²SCAN", "program": "dft", "known_error": "On magnetic metals in our tests, it missed measured formation enthalpies by 0.08 eV per atom and volumes by 2% on average. Its competing phases and elements may have used any of our builds. Put on one zero, their energies agreed within 0.13 meV per atom in nine of ten, but about one magnetic run in fifty ended in another state."}, "notes": ["A learned potential took the relaxation's first steps, and DFT finished it. No distortion of lower symmetry was looked for, except any that an order of spins or orbitals brings, so the crystal may be unstable against one.", "The hull is built from a list of measured and predicted phases of these elements, in the same method. Most of those were relaxed by a learned potential and then loosely by DFT, which in a few left the potential's cell as it was.", "In our tests the cohesive energies of 22 transition metals missed by 0.4 eV per atom on average, and a compound carries its elements' errors in proportion.", "The states at the Fermi level are averaged over about 0.1 eV.", "Our list of phases has no other structure of this formula, so none was compared.", "The relaxed crystal is itself among the listed phases, one from the Materials Project.", "r²SCAN puts the magnetic metals Cr, Fe and Co too low in energy beside many of their compounds, so one that has been made can seem unstable, most of all where that element is among its competing phases. In our tests, the formation energies of CoSb, Co₂P, Zr₂Co, HfCo₂, FeGe, FeSi and Cr₃Si lay about 0.1 to 0.2 eV per atom above measured ones, but those of Pt's alloys with Cr or Fe (CrPt₃, FePt, FePt₃ and Fe₃Pt) lay about as far below.", "r²SCAN can give a metal moments that are too large, or that the real one lacks, and can choose the wrong order."], "values": {"formation_energy_eV_per_atom": -0.078, "energy_above_hull_meV_per_atom": 129, "cohesive_energy_eV_per_atom": 4.2, "band_gap_eV": 0.0, "states_at_fermi_level_per_eV_per_atom": 0.48, "unenhanced_sommerfeld_coefficient_mJ_per_K2_per_mol_of_atoms": 1.13, "density_g_per_cm3": 8.82, "volume_Å3_per_atom": 11.4, "magnetic_order": "ferromagnetic", "kind_of_order_is_decided_in_this_method": true, "net_moment_μB_per_formula_unit": 4.04, "dimensions_of_bonding": 3, "is_polar": false, "nearest_neighbours_Å": {"Fe–Ge": 2.46, "Mn–Co": 2.46, "Mn–Fe": 2.46}, "neighbours": {"Mn": "4 Fe at 2.46 Å, 4 Co at 2.46 Å and 6 Ge at 2.84 Å", "Fe": "4 Mn at 2.46 Å, 4 Ge at 2.46 Å and 6 Co at 2.84 Å", "Co": "4 Mn at 2.46 Å, 4 Ge at 2.46 Å and 6 Fe at 2.84 Å", "Ge": "4 Fe at 2.46 Å, 4 Co at 2.46 Å and 6 Mn at 2.84 Å"}, "lowest_mixture_of_other_formulas": [{"formula": "MnFeGe", "space_group": "Pnma", "share_of_atoms": 0.481, "formation_energy_eV_per_atom": -0.157, "structure_is_by_analogy": true}, {"formula": "Mn4FeCo10Ge5", "space_group": "R-3m", "share_of_atoms": 0.33, "formation_energy_eV_per_atom": -0.266, "structure_is_by_analogy": true}, {"formula": "MnFe5Co6", "space_group": "Immm", "share_of_atoms": 0.17, "formation_energy_eV_per_atom": -0.233, "structure_is_from": "Alexandria"}, {"formula": "Mn4FeGe3", "space_group": "P-31m", "share_of_atoms": 0.019, "formation_energy_eV_per_atom": -0.181, "structure_is_from": "the Materials Project"}], "energy_above_that_mixture_meV_per_atom": 129}, "measured": ["Measured: band gap 0 eV (metallic, no gap).", "Measured: saturation moment per atom 1.052 μB (5 K, SQUID magnetometry).", "Measured: saturation moment per atom 1.02 μB (polycrystal, 5 K, saturation magnetisation)."], "structure": {"cell": {"a": 5.672}, "sites": [["Mn", "4a", 0, 0, 0], ["Fe", "4c", 0.25, 0.25, 0.25], ["Co", "4d", 0.75, 0.75, 0.75], ["Ge", "4b", 0.5, 0.5, 0.5]], "relaxed_in": "r²SCAN", "before_relaxation": {"source": "a calculated one from the Materials Project", "space_group": "F-43m", "cell": {"a": 5.719}, "sites": [["Mn", "4a", 0, 0, 0], ["Fe", "4c", 0.25, 0.25, 0.25], ["Co", "4d", 0.75, 0.75, 0.75], ["Ge", "4b", 0.5, 0.5, 0.5]]}}, "notes_on_the_results": {"notes": ["The formation energy is relative to antiferromagnetic δ-Mn (lower in r²SCAN than its usual form), ferromagnetic bcc Fe, ferromagnetic fcc Co (lower in r²SCAN than its usual form) and diamond Ge."]}, "run_times": {"relaxation_and_ground_state": ["The learned potential PET-OMat, first guess at the structure, which DFT may not use (4 atoms): 7 s on 4 vCPUs (Intel Xeon).", "r²SCAN single point, 13 runs: from 4 s (4 atoms, 6×6×6 k-mesh, spin-polarised) to 2.6 min (16 atoms, 490 k-points, spin-polarised) on 4 vCPUs, summing to 6.3 min.", "r²SCAN relaxation, 7 runs (spin-polarised): from 9 s (4 atoms, 9×9×9 k-mesh, 5 steps) to 2.6 min (16 atoms, 210 k-points, 7 steps) on 4 vCPUs, summing to 5.6 min.", "r²SCAN single point, 7 runs (spin-polarised, light settings): from 15 s (4 atoms, 1,024 k-points) to 7.1 min (8 atoms, 512 k-points) on 4 vCPUs, summing to 17 min.", "r²SCAN single point (8 atoms, 512 k-points, spin-polarised, light settings): 26 s on one H100 GPU.", "r²SCAN single point, with its SCF unconverged (8 atoms, 512 k-points, spin-polarised, light settings): 4.6 min on 4 vCPUs (AMD EPYC 9R45).", "r²SCAN relaxation (4 atoms, 17×17×17 k-mesh, spin-polarised, 4 steps): 88 s on 4 vCPUs (AMD EPYC 9R45).", "r²SCAN single point with band energies, 2 runs (4 atoms, 18×18×18 k-mesh, spin-polarised): 57 s (bands at 8 k-points) and 90 s (bands at 145 k-points) on 4 vCPUs (Intel Xeon 6975P-C).", "Together these used 2.5 vCPU-hours and 26 s of an H100."]}}